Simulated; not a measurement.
{"formula": "Ca2MnCrN4", "space_group": "Pmmn", "property": "magnetocrystalline anisotropy and orbital moments", "method": {"name": "r²SCAN with spin–orbit coupling, by second variation with a local stand-in for r²SCAN's exchange–correlation kernel in the spins' response", "program": "dft", "known_error": "On 20 ferromagnetic metals in our tests, given their measured structures and orders, it had the measured easy direction for 15 and the anisotropy constant within a factor of two for 10, but another order can reverse its sign."}, "notes": ["These values belong to the calculated collinear order, which may well not be the real one, and another order would have others.", "The finest k-mesh has 1,728 points, with 122 empty bands and a smearing of 0.1 eV.", "An element's sites are numbered as they come in the structure.", "The remaining notes are on the crystal's structure and ground state.", "r²SCAN can give a metal moments that are too large, or that the real one lacks, and can choose the wrong order."], "caution": "Some of these results are doubtful; see the notes after them.", "structure": {"origin_choice": 2, "cell": {"a": 5.526, "b": 6.746, "c": 5.696}, "sites": [["Ca", "4e", 0.25, 0.497, 0.2302], ["Mn", "2a", 0.25, 0.25, 0.7675], ["Cr", "2b", 0.25, 0.75, 0.7974], ["N", "4e", 0.25, 0.5273, 0.6423], ["N", "4f", -0.0051, 0.25, 1.0107]], "relaxed_in": "r²SCAN", "starting_structure": "a calculated one from the Alexandria database"}, "values": {"anisotropy_constant_MJ_per_m3": null}, "ground_state": {"method": "r²SCAN", "program": "dft", "energy_above_hull_meV_per_atom": 81, "magnetic_order": "antiferromagnetic"}, "notes_on_the_results": {"notes": ["None of the figures below is given as a value, since r²SCAN loses the gap that the crystal has in its ground state.", "Spin–orbit coupling is added to the collinear state by second variation. In r²SCAN the spin moments within atomic spheres are Mn ±3.37, Cr ±0.07, N1 ±0.07 μB.", "The easiest direction comes out as c. Spins along a cost 0.075 meV per magnetic atom more, and along b, the hardest, 0.106. The barrier between the first two is K = 0.113 MJ/m³, to within about 0.003 from the k-points and their smearing.", "Orbital moments within atomic spheres, in second variation, with the spins along c and then along a, and positive where parallel to the atom's spin: Mn −0.004 and −0.003 μB.", "In the calculated order, spins are opposed in all of the Mn–Mn pairs at 5.10 Å and in all at 5.32 Å. The real crystal's pattern can be another.", "The remaining notes are on the crystal's structure and ground state.", "The ground state's bands, in r²SCAN, touch or overlap only slightly, and that functional can close a real gap."]}, "run_times": {"this_property": ["r²SCAN single point with force-theorem magnetic anisotropy, 2 runs (16 atoms, 216 k-points, spin-polarised): 2.2 min and 3.4 min (1,728-point k-mesh for the non-self-consistent bands) on 16 vCPUs.", "pymatgen, Ewald sums of magnetic dipoles: 1 s on 4 vCPUs (Intel Xeon).", "Together these used 91 vCPU-minutes."]}}